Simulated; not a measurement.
{"formula": "Y2Pd3Au4", "space_group": "C2/m", "property": "relaxed structure and formation energy", "method": {"name": "r²SCAN", "program": "dft", "known_error": "On alloys and other crystals with few anions or none in our tests, it missed measured formation enthalpies by 0.05 eV per atom and volumes by 1.5% on average. Its competing phases and elements may have used any of our builds. Put on one zero, their energies agreed within 0.13 meV per atom in nine of ten, but about one magnetic run in fifty ended in another state."}, "notes": ["A learned potential took the relaxation's first steps, and DFT finished it. No distortion of lower symmetry was looked for, except any that an order of spins or orbitals brings, so the crystal may be unstable against one.", "The values with spin–orbit coupling rest on a further run, with no atom moved. All the others leave it out.", "The hull is built from a list of measured and predicted phases of these elements, in the same method. Most of those were relaxed by a learned potential and then loosely by DFT, which in a few left the potential's cell as it was.", "In our tests the cohesive energies of 22 transition metals missed by 0.4 eV per atom on average, and a compound carries its elements' errors in proportion.", "The states at the Fermi level are averaged over about 0.1 eV.", "A label such as Pd1 counts that element's sites, in the structure's order.", "The formation energy is relative to hcp Y (ferromagnetic in r²SCAN, unlike the real metal; the moments lower that metal by about 40 meV per Y atom), fcc Pd (ferromagnetic in r²SCAN, unlike the real metal; the moments lower that metal by about 10 meV per Pd atom) and fcc Au.", "Our list of phases has no other structure of this formula, so none was compared."], "structure": {"cell": {"a": 9.602, "b": 4.225, "c": 8.776, "beta": 111.71}, "sites": [["Y", "4i", 0.3259, 0, 0.7673], ["Pd", "2a", 0, 0, 0], ["Pd", "4i", 0.341, 0, 0.4456], ["Au", "4i", 0.0102, 0, 0.3394], ["Au", "4i", 0.3358, 0, 0.1121]], "relaxed_in": "r²SCAN", "before_relaxation": {"source": "a calculated one from the Alexandria database", "space_group": "C2/m", "cell": {"a": 9.683, "b": 4.255, "c": 8.867, "beta": 111.67}, "sites": [["Y", "4i", 0.3259, 0, 0.7676], ["Pd", "2a", 0, 0, 0], ["Pd", "4i", 0.3403, 0, 0.4454], ["Au", "4i", 0.0099, 0, 0.3394], ["Au", "4i", 0.3367, 0, 0.1124]]}}, "values": {"formation_energy_eV_per_atom": -0.727, "energy_above_hull_meV_per_atom": 42, "cohesive_energy_eV_per_atom": 4.53, "band_gap_eV": 0.0, "states_at_fermi_level_per_eV_per_atom": 0.38, "unenhanced_sommerfeld_coefficient_mJ_per_K2_per_mol_of_atoms": 0.89, "density_g_per_cm3": 12.9, "volume_Å3_per_atom": 18.38, "magnetic_order": "none", "formation_energy_with_spin_orbit_eV_per_atom": -0.731, "band_gap_with_spin_orbit_eV": 0.0, "states_at_fermi_level_with_spin_orbit_per_eV_per_atom": 0.39, "dimensions_of_bonding": 3, "is_polar": false, "nearest_neighbours_Å": {"Pd–Au": 2.84, "Y–Pd": 2.88}, "neighbours": {"Y": "5 Pd (3 at 2.88 and 2 at 2.98 Å) and 7 Au at 2.98 to 3.03 Å [cuboctahedron]", "Pd1": "8 Au (2 at 2.94, 2 at 3.00 and 4 at 3.01 Å) and 4 Y at 2.98 Å [cuboctahedron]", "Pd2": "6 Au at 2.84 to 3.01 Å, 3 Pd (1 at 2.84 and 2 at 3.11 Å) and 3 Y at 2.88 Å [cuboctahedron]", "Au1": "6 Pd at 2.84 to 3.01 Å, 3 Au (1 at 2.90 and 2 at 2.96 Å) and 3 Y (2 at 2.98 and 1 at 3.01 Å) [cuboctahedron]", "Au2": "4 Pd (1 at 2.91, 1 at 3.00 and 2 at 3.01 Å), 4 Au (2 at 2.94 and 2 at 2.96 Å) and 4 Y (1 at 2.99, 1 at 3.02 and 2 at 3.03 Å) [cuboctahedron]"}, "lowest_mixture_of_other_formulas": [{"formula": "Y2Pd5Au", "space_group": "Pbam", "share_of_atoms": 0.356, "formation_energy_eV_per_atom": -0.907, "structure_is_from": "Alexandria"}, {"formula": "YPd2Au3", "space_group": "Imm2", "share_of_atoms": 0.333, "formation_energy_eV_per_atom": -0.63, "structure_is_by_analogy": true}, {"formula": "YAu3", "space_group": "Pmmn", "share_of_atoms": 0.311, "formation_energy_eV_per_atom": -0.759, "structure_is_from": "the Materials Project"}], "energy_above_that_mixture_meV_per_atom": 42}, "notes_on_the_results": {"notes": ["No lower state came from starting with parallel spins."]}, "run_times": {"relaxation_and_ground_state": ["The learned potential PET-MAD, first guess at the structure, which DFT may not use (9 atoms): 11 s on 4 vCPUs (AMD EPYC).", "r²SCAN single point, 2 runs (9 atoms): 14 s (64 k-points, spin-polarised) and 15 s (240 k-points, light settings) on 4 vCPUs (AMD EPYC).", "r²SCAN single point, 3 runs (9 atoms): from 8 s (240 k-points, spin-polarised, light settings) to 11 s (576 k-points) on 16 vCPUs (AMD EPYC), summing to 29 s.", "r²SCAN relaxation (9 atoms, 240 k-points, 5 steps): 14 s on 16 vCPUs (AMD EPYC).", "r²SCAN single point with band energies (9 atoms, 288 k-points, bands at 432 k-points): 18 s on 16 vCPUs (AMD EPYC).", "r²SCAN single point with density of states (9 atoms, 144 k-points, 1,152-point k-mesh for the density of states): 15 s on 16 vCPUs (AMD EPYC).", "r²SCAN+SOC single point with density of states (9 atoms, 144 k-points, 1,152-point k-mesh for the density of states): 49 s on 16 vCPUs (AMD EPYC).", "Together these used 36 vCPU-minutes."]}}